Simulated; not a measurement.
{"series": "O K edges: perfect cells of amorphous In–Ga oxides", "what_changes": "Ga's share of the cations, and the rate of cooling where the members' names differ in it", "about": "These values are gathered from the members' own records, and the series may have further members that aren't given here. A pair of members is compared in the methods that have both. The methods disagree on it if two put it in opposite orders, each by more than any stated margin, and it's otherwise too close to tell if one is within that margin. Signs are counted likewise. A percentage is null where the mean size is within the margin. Agreement between methods doesn't show that they're right.", "quantities": [{"quantity": "the mean over a film of the edge of an O drawn at random, in eV", "methods_and_checks": ["Plane-wave PAW DFT in VASP 6.6.1, with the potentials In_d, Ga_d_GW, Zn, O and H, at 450 eV, in a periodic amorphous cell of about 72 metal atoms, made self-consistent at the one k-point (¼, ¼, ¼). Each run begins with a rough one in PBEsol, which in a charged cell gives a BRMIX warning, as it starts from neutral atoms. Every run is a single point at a structure that r²SCAN relaxed in our DFT code, in a cell that a learned potential had quenched. The O K edge is the absorption of X-rays by one O's 1s electron, in the dipole approximation, as the mean of three polarisations. The cell is made self-consistent, without spin, with a whole 1s electron or half of one taken from that O and from the cell, in the meta-GGA r²SCAN or LAK. With that density held, the empty levels are found at four special k-points. A line's energy is its level, plus the cost in total energy of the whole hole in the same functional, plus one constant for each method, which puts crystalline ZnO's highest peak at 537.6 eV, the median of seven published spectra, which span 1.1 eV. Lines are Gaussians, 1 eV wide at half height, and there are no vibrations or excitations of a second electron. Everything is for 528 to 548 eV. The edge is where the cross-section first reaches 0.25 Mb, the mean energy is weighted by it, and a peak is a maximum that stands out by 3% of the highest. An initial-state shift is the depth of r²SCAN's 1s level with no hole, less the mean in the perfect cell. The O were drawn at random. In, Ga and Zn count as bonded to O within 2.65, 2.35 and 2.5 Å, and to H within 2.45, 2.2 and 2.25, and H to O within 1.3. At three sites in r²SCAN with a whole hole, a 3×3×3 mesh in place of the four k-points changed the cross-section by 1% on average, and moved the edge and peaks by at most 0.1 eV, though a faint peak can come or go. No larger cell was tried, and no second code has repeated a spectrum. Six measured peaks of crystalline β-Ga₂O₃, In₂O₃ and Mg(OH)₂ were compared with our nearest ones. On the scale that we had fixed beforehand, from the highest peaks of ZnO and MgO, r²SCAN's with a whole hole were 1.0 eV off on average, or 30% of the peaks' spacing, which misses our bar of 15%. That matched different peaks of MgO, so after seeing the spectra we set the scale here on ZnO alone. On it the miss is 0.5 eV (15%) with a whole hole in either functional, which is no fresh test. Half a hole does as well on the oxides, but gives no separate first peak in the hydroxide. The heights weren't checked, and we found no measured spectrum of a film like these or of a defect. The methods share their atoms, so they can agree on a difference that is only the sample's scatter."], "members": [{"member": "In:Ga:Zn = 1:0:0, cooled at 30 K/ps", "note": "Over 56 values, with a standard error of about 0.04.", "r²SCAN, whole hole": 531.54, "r²SCAN, half a hole": 531.39, "LAK, whole hole": 531.5}, {"member": "In:Ga:Zn = 3:1:0, cooled at 10 K/ps", "note": "Over 64 values, with a standard error of about 0.06.", "r²SCAN, whole hole": 531.89, "r²SCAN, half a hole": 531.79, "LAK, whole hole": 531.86}, {"member": "In:Ga:Zn = 2:1:0, cooled at 10 K/ps", "note": "Over 64 values, with a standard error of about 0.06.", "r²SCAN, whole hole": 531.93, "r²SCAN, half a hole": 531.84, "LAK, whole hole": 531.9}, {"member": "In:Ga:Zn = 1:1:0, cooled at 10 K/ps", "note": "Over 64 values, with a standard error of about 0.06.", "r²SCAN, whole hole": 532.1, "r²SCAN, half a hole": 532.03, "LAK, whole hole": 532.06}, {"member": "In:Ga:Zn = 1:2:0, cooled at 10 K/ps", "note": "Over 64 values, with a standard error of about 0.06.", "r²SCAN, whole hole": 532.34, "r²SCAN, half a hole": 532.36, "LAK, whole hole": 532.31}, {"member": "In:Ga:Zn = 1:5:0, cooled at 10 K/ps", "note": "Over 64 values, with a standard error of about 0.06.", "r²SCAN, whole hole": 532.6, "r²SCAN, half a hole": 532.69, "LAK, whole hole": 532.55}, {"member": "In:Ga:Zn = 0:1:0, cooled at 10 K/ps", "note": "Over 64 values, with a standard error of about 0.05.", "r²SCAN, whole hole": 532.81, "r²SCAN, half a hole": 532.93, "LAK, whole hole": 532.77}], "agreement": {"margin": 0.09, "all methods": {"on_each_member's_sign": {"agree": 7, "disagree": 0}, "on_each_pair's_order": {"agree": 20, "disagree": 0, "too_close_to_tell": 1}}, "r²SCAN, half a hole against r²SCAN, whole hole": {"on_each_member's_sign": {"agree": 7, "disagree": 0}, "on_each_pair's_order": {"agree": 20, "disagree": 0, "too_close_to_tell": 1}, "mean_difference": -0.0257, "mean_absolute_difference_as_percent_of_the_mean_size": 0.0, "mean_absolute_difference_in_changes_between_members_as_percent_of_their_mean_size": 23.0}, "LAK, whole hole against r²SCAN, whole hole": {"on_each_member's_sign": {"agree": 7, "disagree": 0}, "on_each_pair's_order": {"agree": 20, "disagree": 0, "too_close_to_tell": 1}, "mean_difference": -0.0371, "mean_absolute_difference_as_percent_of_the_mean_size": 0.0, "mean_absolute_difference_in_changes_between_members_as_percent_of_their_mean_size": 1.6}}}, {"quantity": "the mean over a film of the mean energy of an O drawn at random, in eV", "methods_and_checks": ["Plane-wave PAW DFT in VASP 6.6.1, with the potentials In_d, Ga_d_GW, Zn, O and H, at 450 eV, in a periodic amorphous cell of about 72 metal atoms, made self-consistent at the one k-point (¼, ¼, ¼). Each run begins with a rough one in PBEsol, which in a charged cell gives a BRMIX warning, as it starts from neutral atoms. Every run is a single point at a structure that r²SCAN relaxed in our DFT code, in a cell that a learned potential had quenched. The O K edge is the absorption of X-rays by one O's 1s electron, in the dipole approximation, as the mean of three polarisations. The cell is made self-consistent, without spin, with a whole 1s electron or half of one taken from that O and from the cell, in the meta-GGA r²SCAN or LAK. With that density held, the empty levels are found at four special k-points. A line's energy is its level, plus the cost in total energy of the whole hole in the same functional, plus one constant for each method, which puts crystalline ZnO's highest peak at 537.6 eV, the median of seven published spectra, which span 1.1 eV. Lines are Gaussians, 1 eV wide at half height, and there are no vibrations or excitations of a second electron. Everything is for 528 to 548 eV. The edge is where the cross-section first reaches 0.25 Mb, the mean energy is weighted by it, and a peak is a maximum that stands out by 3% of the highest. An initial-state shift is the depth of r²SCAN's 1s level with no hole, less the mean in the perfect cell. The O were drawn at random. In, Ga and Zn count as bonded to O within 2.65, 2.35 and 2.5 Å, and to H within 2.45, 2.2 and 2.25, and H to O within 1.3. At three sites in r²SCAN with a whole hole, a 3×3×3 mesh in place of the four k-points changed the cross-section by 1% on average, and moved the edge and peaks by at most 0.1 eV, though a faint peak can come or go. No larger cell was tried, and no second code has repeated a spectrum. Six measured peaks of crystalline β-Ga₂O₃, In₂O₃ and Mg(OH)₂ were compared with our nearest ones. On the scale that we had fixed beforehand, from the highest peaks of ZnO and MgO, r²SCAN's with a whole hole were 1.0 eV off on average, or 30% of the peaks' spacing, which misses our bar of 15%. That matched different peaks of MgO, so after seeing the spectra we set the scale here on ZnO alone. On it the miss is 0.5 eV (15%) with a whole hole in either functional, which is no fresh test. Half a hole does as well on the oxides, but gives no separate first peak in the hydroxide. The heights weren't checked, and we found no measured spectrum of a film like these or of a defect. The methods share their atoms, so they can agree on a difference that is only the sample's scatter."], "members": [{"member": "In:Ga:Zn = 1:0:0, cooled at 30 K/ps", "note": "Over 56 values, with a standard error of about 0.03.", "r²SCAN, whole hole": 538.23, "r²SCAN, half a hole": 538.35, "LAK, whole hole": 538.22}, {"member": "In:Ga:Zn = 3:1:0, cooled at 10 K/ps", "note": "Over 64 values, with a standard error of about 0.03.", "r²SCAN, whole hole": 538.38, "r²SCAN, half a hole": 538.6, "LAK, whole hole": 538.36}, {"member": "In:Ga:Zn = 2:1:0, cooled at 10 K/ps", "note": "Over 64 values, with a standard error of about 0.03.", "r²SCAN, whole hole": 538.42, "r²SCAN, half a hole": 538.65, "LAK, whole hole": 538.41}, {"member": "In:Ga:Zn = 1:1:0, cooled at 10 K/ps", "note": "Over 64 values, with a standard error of about 0.04.", "r²SCAN, whole hole": 538.54, "r²SCAN, half a hole": 538.84, "LAK, whole hole": 538.52}, {"member": "In:Ga:Zn = 1:2:0, cooled at 10 K/ps", "note": "Over 64 values, with a standard error of about 0.04.", "r²SCAN, whole hole": 538.67, "r²SCAN, half a hole": 539.03, "LAK, whole hole": 538.65}, {"member": "In:Ga:Zn = 1:5:0, cooled at 10 K/ps", "note": "Over 64 values, with a standard error of about 0.04.", "r²SCAN, whole hole": 538.84, "r²SCAN, half a hole": 539.27, "LAK, whole hole": 538.82}, {"member": "In:Ga:Zn = 0:1:0, cooled at 10 K/ps", "note": "Over 64 values, with a standard error of about 0.03.", "r²SCAN, whole hole": 538.93, "r²SCAN, half a hole": 539.43, "LAK, whole hole": 538.91}], "agreement": {"margin": 0.06, "all methods": {"on_each_member's_sign": {"agree": 7, "disagree": 0}, "on_each_pair's_order": {"agree": 20, "disagree": 0, "too_close_to_tell": 1}}, "r²SCAN, half a hole against r²SCAN, whole hole": {"on_each_member's_sign": {"agree": 7, "disagree": 0}, "on_each_pair's_order": {"agree": 20, "disagree": 0, "too_close_to_tell": 1}, "mean_difference": 0.309, "mean_absolute_difference_as_percent_of_the_mean_size": 0.1, "mean_absolute_difference_in_changes_between_members_as_percent_of_their_mean_size": 51.7}, "LAK, whole hole against r²SCAN, whole hole": {"on_each_member's_sign": {"agree": 7, "disagree": 0}, "on_each_pair's_order": {"agree": 20, "disagree": 0, "too_close_to_tell": 1}, "mean_difference": -0.0171, "mean_absolute_difference_as_percent_of_the_mean_size": 0.0, "mean_absolute_difference_in_changes_between_members_as_percent_of_their_mean_size": 1.5}}}]}